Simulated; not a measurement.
{"formula": "Sr3Rh7Cu2", "space_group": "R-3m", "property": "magnetic ground state among collinear orders", "method": {"name": "r²SCAN", "program": "dft", "known_error": "On metals with no moment on V to Ni or in an f shell in our tests, it told rightly whether a magnet has a net moment or is an antiferromagnet in 4 of 7, gave moments to 7 of 18 that have no magnetic order, and made weak magnets' moments several times too large. Its competing phases and elements may have used any of our builds. Put on one zero, their energies agreed within 0.13 meV per atom in nine of ten, but about one magnetic run in fifty ended in another state."}, "notes": ["The moments are spins alone, and a site's is that within a sphere whose radius is about 0.4 of its atom's shortest bond.", "A label such as Rh2 counts that element's sites, in the structure's order."], "caution": "Some of these results are doubtful; see the notes after them.", "structure": {"cell": {"a": 5.363, "c": 25.723}, "sites": [["Sr", "3a", 0, 0, 0], ["Sr", "6c", 0, 0, 0.1401], ["Rh", "3b", 0, 0, 0.5], ["Rh", "18h", 0.1658, 0.8342, 0.2536], ["Cu", "6c", 0, 0, 0.3338]], "relaxed_in": "r²SCAN", "starting_structure": "a calculated one from the Alexandria database"}, "values": {"magnetic_order": "antiferromagnetic", "kind_of_order_is_decided_in_this_method": false, "net_moment_μB_per_formula_unit": 0.0, "site_moments_μB": {"Rh2": [0.33, -0.33], "Cu": [0.04, -0.04]}, "list_of_orders": [{"order": "the ground state's order (spins opposed in all of the Rh2–Rh2 pairs at 4.10 Å and all at 4.71 Å)", "energy_meV_per_magnetic_atom": -3.2}, {"order": "spins opposed in all of the Rh2–Rh2 pairs at 4.10 Å and none at 4.71 Å", "energy_meV_per_magnetic_atom": -2.0}, {"order": "parallel spins", "energy_meV_per_magnetic_atom": 0}, {"order": "spins opposed in none of the Rh2–Rh2 pairs at 4.10 Å and all at 4.71 Å", "energy_meV_per_magnetic_atom": 1.3}]}, "ground_state": {"method": "r²SCAN", "program": "dft", "energy_above_hull_meV_per_atom": 9}, "notes_on_the_results": {"notes": ["By their coarse meshes of k-points, the list's energies can be several meV off.", "The magnetic order is undecided, since the lowest states are too close to rank with confidence. One of them has a net moment of 1.5 μB per formula unit, and the values are for another. Spins are parallel out to 2.70 Å, and opposed in all of the Rh2–Rh2 pairs at 4.10 Å and in none at 4.64 Å. The spins form alternating (001) layers, 4.1 to 4.5 Å apart. DFT often gives a metal weak moments that the real one lacks, so this one's may not be real.", "This is the lowest state found from 14 collinear starts. The list's distances and energies, per magnetic atom, are from rougher runs with fewer k-points, on the structure relaxed from parallel spins. With the two compared states relaxed and with the full k-points, this state lies 3.6 meV per magnetic atom below parallel spins. The list leaves out the state without moments, which lies at +2.6. The atoms that count as magnetic here are 6/7 of the Rh.", "The ground state leaves out spin–orbit coupling, which is strong on Rh, and can change or remove the moments, and with them the order and any gap."]}}